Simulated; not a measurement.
{"formula": "MnPS3", "space_group": "C2/m", "property": "electric field gradients and quadrupole couplings", "method": {"name": "r²SCAN+rVV10", "program": "dft", "known_error": "In our tests on 74 crystals, none a known magnet or with a U, 83 quadrupole couplings lay typically 10% from the measured ones, but small ones can be far off, and in four salts with nearly degenerate d orbitals Fe's Mössbauer splittings were mostly 1.6 to 3 times too large."}, "notes": ["The gradients are for atoms at rest. Vzz is the tensor's principal value of largest size. A coupling is the size of eQVzz/h, for the isotope's tabulated quadrupole moment Q (Stone, IAEA, INDC(NDS)-0833, 2021). A site's number counts its element's sites in the structure's order.", "The gradients are those of the magnetic state, whose order, uneven filling of the orbitals or slight distortion can give a site a gradient or an asymmetry that the structure's symmetry forbids. Where it makes a site's atoms differ, the largest is given. An NQR line leaves out the hyperfine field of that order, which would split it.", "The remaining notes are on the crystal's structure and ground state.", "Without a U, the gap in r²SCAN+rVV10 of a compound with moments on an open d shell can be several times too narrow.", "r²SCAN+rVV10 can choose the wrong magnetic order, or give one to a crystal that really has none."], "structure": {"cell": {"a": 6.03, "b": 10.449, "c": 6.781, "beta": 107.02}, "sites": [["Mn", "4g", 0, 0.1673, 0], ["P", "4i", 0.4438, 0, 0.8305], ["S", "4i", 0.2558, 0, 0.248], ["S", "8j", 0.2449, 0.3373, 0.2497]], "relaxed_in": "r²SCAN+rVV10", "starting_structure": "a calculated one from the Materials Project"}, "values": {"sites": {"Mn": {"Vzz_1e21_V_per_m2": -1.25, "asymmetry": 0.08, "Vzz_axis": "at 51° to its shortest bond (to S)", "isotope": "55Mn", "quadrupole_coupling_size_MHz": 9.98, "highest_NQR_line_MHz": 2.99}, "P": {"Vzz_1e21_V_per_m2": -1.0, "asymmetry": 0.1}, "S1": {"Vzz_1e21_V_per_m2": 17.6, "asymmetry": 0.07, "isotope": "33S", "quadrupole_coupling_size_MHz": 29.5, "highest_NQR_line_MHz": 14.8}, "S2": {"Vzz_1e21_V_per_m2": 17.6, "asymmetry": 0.07, "isotope": "33S", "quadrupole_coupling_size_MHz": 29.5, "highest_NQR_line_MHz": 14.8}}}, "ground_state": {"method": "r²SCAN+rVV10", "program": "dft", "energy_above_hull_meV_per_atom": 0, "magnetic_order": "antiferromagnetic"}, "notes_on_the_results": {"notes": ["By Löwdin's projections, Mn's d orbitals hold 5.35 electrons, and dxy + dx²−y² − (dxz + dyz)/2 − dz² is −0.02, with z along the axis of Vzz. These counts move charge from anions to cations, so they compare only between sites with like neighbours, and to about 0.03 electron. A positive imbalance makes Vzz more positive, but uneven p orbitals, which aren't counted, often outweigh it."]}, "run_times": {"this_property": ["r²SCAN+rVV10 single point with electric field gradients (10 atoms, 180 k-points, spin-polarised): 21 s on 16 vCPUs (Intel Xeon).", "r²SCAN+rVV10 single point (10 atoms, 180 k-points, spin-polarised): 31 s on 16 vCPUs (Intel Xeon).", "Together these used 14 vCPU-minutes."]}}